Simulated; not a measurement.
{"formula": "Tl6MnI8", "space_group": "P-31m", "property": "magnetic ground state among collinear orders", "method": {"name": "r²SCAN+U+rVV10 (U = 1.7 eV on Mn)", "program": "dft", "known_error": "On oxides and halides with a U in our tests, it told rightly whether a magnet has a net moment or is an antiferromagnet in 158 of 184, missed measured ordered moments by 0.3 μB on average, and gave an order to 10 of 11 that really have none. Its competing phases and elements may have used any of our builds. Put on one zero, their energies agreed within 0.13 meV per atom in nine of ten, but about one magnetic run in fifty ended in another state."}, "notes": ["The moments are spins alone, and a site's is that within a sphere whose radius is about 0.4 of its atom's shortest bond.", "The values with spin–orbit coupling rest on a further run, with no atom moved and the spins started along c. All the others leave it out.", "In our tests on five chlorides and bromides, the gap in r²SCAN with a U was up to 1.5 eV too narrow.", "With spin–orbit coupling a gap in r²SCAN+U+rVV10 is usually too narrow, so it needn't be nearer the real one than the gap without."], "caution": "Some of these results are doubtful; see the notes after them.", "structure": {"cell": {"a": 10.159, "c": 6.644}, "sites": [["Tl", "6k", 0.3816, 0, 0.2682], ["Mn", "1a", 0, 0, 0], ["I", "2d", "1/3", "2/3", 0.5], ["I", "6k", 0.2445, 0, 0.7617]], "relaxed_in": "r²SCAN+U+rVV10 (U = 1.7 eV on Mn)", "starting_structure": "a calculated one from the Alexandria database"}, "values": {"magnetic_order": "ferromagnetic", "kind_of_order_is_decided_in_this_method": false, "net_moment_μB_per_formula_unit": 5.0, "magnetisation_T": 0.098, "site_moments_μB": {"Mn": 4.64}, "with_spin_orbit": {"sizes_of_spin_moments_μB": {"Mn": 4.64}, "net_spin_moment_μB_per_formula_unit": 5.0}, "without_it_on_the_same_k_points": {"sizes_of_spin_moments_μB": {"Mn": 4.64}, "net_spin_moment_μB_per_formula_unit": 5.0}, "list_of_orders": [{"order": "spins opposed in all of the Mn–Mn pairs at 6.64 Å and 2/3 at 10.16 Å", "energy_meV_per_magnetic_atom": -0.3}, {"order": "spins opposed in all of the Mn–Mn pairs at 6.64 Å and none at 10.16 Å", "energy_meV_per_magnetic_atom": -0.2}, {"order": "spins opposed in none of the Mn–Mn pairs at 6.64 Å and 2/3 at 10.16 Å", "energy_meV_per_magnetic_atom": -0.2}, {"order": "parallel spins", "energy_meV_per_magnetic_atom": 0}]}, "ground_state": {"method": "r²SCAN+U+rVV10", "program": "dft", "energy_above_hull_meV_per_atom": 52}, "notes_on_the_results": {"notes": ["By their coarse meshes of k-points, the list's energies can be several meV off.", "The lowest orders that were compared lie within 1 meV per magnetic atom of each other, so in this method the crystal would order only below about 10 K, if at all, unless other pairs of spins couple more strongly.", "The magnetic order is undecided, since the lowest states are too close to rank with confidence. One of them has opposed spins and no net moment, and the values are for another.", "No state is clearly lower than this one, of those found from four collinear starts. The list's distances and energies, per Mn, are from rougher runs with fewer k-points, on the structure relaxed from parallel spins. With the full k-points, and relaxed only where that promised a gain, the best other state lies 0.2 meV per Mn lower. That is so slight that parallel spins are shown by convention. The gap depends on the order: in r²SCAN+U+rVV10 and on the same k-points, another state, with opposed spins and no net moment, has a gap that is 0.17 eV wider."]}}